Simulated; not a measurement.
{"material": "amorphous SiO₂/largely crystalline HfO₂ with an oxide layer of 75% Ge and 25% Be", "family": "dipole layers between amorphous silica and largely crystalline hafnia", "design": {"dopant": "Ge", "codopant": "Be", "share": 25}, "added_cations_1e14_per_cm2": {"Be": 1.81, "Ge": 5.44}, "method": "Learned potentials made this structure. NEP89 quenched the two films, and PET-MAD relaxed them, and then, with every mass set to 25 u, melted the middle of the stack at 5000 K, held it at 3200 K for 4.5 ps, cooled it to 1400 K in 9 ps and then to 100 K, and relaxed it. r²SCAN at 500 eV (PAW, Γ point, dipole correction) then relaxed it for up to 12 steps, towards 0.12 eV/Å. Atoms tagged 0 stayed where the potentials put them, and those tagged 2 moved as one body. The undoped stacks' and crystalline oxides' values were calculated beforehand in the DFT code, with the same PAW files. A threshold shift is the vacuum step of a blank, which is the same stack with a layer of HfO₂, less this stack's.", "check_against_measurements": "This method missed its check: for six elements, differences between mean shifts were 0.32 V off, where 0.25 was allowed and predicting no change gives 0.44. That supports a large change's direction, and not its size. The other quantities are unchecked. No measured shift was compared for Be. No measured shift was compared for Ge.", "limits": "There is no silicon channel, gate metal or fixed charge, and the layer was put at the interface by hand. The potentials have no explicit long-range electrostatics. PET-MAD's energies favour large dipoles more than r²SCAN's do, so it probably exaggerates differences between layers. The slab's free faces can set its gap. The melt's height is fixed by an assumed volume for each oxide, which the added thickness mostly repeats.", "note": "This is one small glass. Its step scatters from glass to glass by 0.6 to 1.2 V, depending on the layer, so only the mean of many is a prediction. A state's shares are as the DFT code divides it among the atoms, and another division would give other shares.", "zero_of_the_shifts": "The blank only adds HfO₂ to HfO₂, which should shift nothing, yet its vacuum step lies 0.26 ± 0.05 V from that of the stack with no layer, for an unknown cause. So the zero of these shifts is unsure by about that much, and those from the blank were mostly more negative than the measured ones. This layer's mean shift is negative from the blank and positive from the stack with no layer, so the calculation doesn't show which way it moves a threshold.", "threshold_shift_of_all_cells_V": {"mean": -0.013, "standard_error": 0.083, "cells": 125, "mean_from_the_stack_with_no_layer": 0.26}, "r2SCAN": {"vacuum_step_hafnia_less_silica_eV": -1.449, "slab_gap_eV": 3.896, "highest_filled_state_shares": {"Si": 0.0, "O": 0.95, "Hf": 0.05, "Ge": 0.0, "Be": 0.0}, "lowest_empty_state_shares": {"Si": 0.01, "O": 0.55, "Hf": 0.2, "Ge": 0.24, "Be": 0.0}, "threshold_shift_V": -0.06, "largest_force_left_eV_per_angstrom": 0.114, "dopants": {"Be": {"effective_coordination_number": 3.03, "oxygen_bond_angstrom": 1.574, "share_of_its_oxygens_on_Si": 0.43, "share_of_its_oxygens_on_Hf": 0.71}, "Ge": {"effective_coordination_number": 4.26, "oxygen_bond_angstrom": 1.78, "share_of_its_oxygens_on_Si": 0.3, "share_of_its_oxygens_on_Hf": 0.65}}, "Si_O_Si_bridges": 41, "oxygens_on_one_Si": 14, "O_O_bonds": 0}, "structure_from_the_learned_potentials": {"cell_angstrom": [10.5, 10.5, 29.0], "elements": "Si O O O O O O Si O Si O O Si O Si Si O O O O O O O Si O Si Si Si O Si O O Si O Si O O O Si Si O O O O O O Si Si O O O O O O Si Si O O O O O Si Si O O O O Si O Si O Si O Hf Hf O Hf Hf Hf O O Hf Hf O O Hf Hf O Hf O O O O O O O Hf O Hf Hf O O O Hf O O O O O O Hf O O Hf O O O Hf O O O Hf O O O Hf O Hf O O O O O O O Hf Hf O Hf Hf O O O O O O O Ge O Be O O Be O Ge O Ge O O O Ge O Ge O Ge O", "tags": "0001010101010001011001101010100111000001011010011110001100101100101111101222212122212212112121222111122122112211111112222221122111212121122121111111111111111111111111", "positions_angstrom": [[4.192, 7.309, 6.395], [10.113, 2.678, 7.071], [5.676, 0.878, 5.274], [2.895, 5.535, 12.365], [7.445, 2.252, 6.779], [4.428, 7.566, 12.444], [2.158, 2.069, 6.55], [5.675, 8.395, 11.789], [2.629, 6.923, 6.168], [1.26, 5.296, 12.515], [1.363, 6.406, 8.496], [2.479, 7.429, 10.614], [7.486, 5.762, 8.73], [6.693, 7.176, 8.617], [5.198, 10.013, 6.092], [8.438, 0.293, 9.905], [8.448, 8.192, 6.529], [7.561, 5.32, 10.283], [6.716, 4.075, 14.802], [10.499, 6.681, 6.128], [5.989, 3.708, 5.406], [3.44, 2.865, 10.809], [0.018, 8.072, 10.185], [3.377, 1.341, 7.346], [9.715, 8.256, 12.759], [1.363, 6.176, 6.868], [7.476, 10.342, 14.792], [5.959, 2.256, 6.156], [5.691, 9.82, 12.486], [1.162, 3.162, 7.232], [6.44, 9.789, 7.114], [8.272, 5.197, 12.817], [1.08, 6.871, 10.014], [9.534, 10.35, 11.004], [8.837, 1.728, 7.376], [5.156, 6.067, 6.036], [8.263, 9.516, 8.932], [6.666, 4.734, 7.776], [5.213, 7.354, 9.234], [8.215, 4.429, 14.252], [4.788, 8.552, 5.489], [5.589, 1.985, 12.163], [4.627, 6.141, 10.166], [4.737, 2.256, 7.256], [7.118, 0.611, 10.737], [1.644, 3.34, 8.787], [6.424, 5.077, 6.182], [6.515, 0.681, 12.212], [5.939, 6.364, 15.351], [1.021, 3.741, 12.831], [9.15, 3.12, 14.236], [8.926, 6.031, 8.046], [8.643, 1.626, 8.984], [3.774, 10.405, 6.762], [4.02, 2.31, 12.253], [7.147, 5.791, 11.792], [4.245, 7.67, 7.993], [7.83, 5.786, 5.681], [5.298, 8.636, 10.222], [1.404, 4.589, 6.545], [5.756, 5.181, 12.345], [10.322, 9.021, 11.506], [8.938, 6.659, 6.536], [8.978, 0.225, 6.764], [8.915, 10.492, 15.521], [2.813, 1.052, 8.843], [0.645, 5.676, 11.059], [2.27, 2.249, 9.838], [1.127, 1.654, 10.826], [3.63, 6.622, 11.395], [6.989, 7.422, 11.829], [8.029, 9.513, 7.322], [6.212, 0.518, 15.679], [9.514, 1.552, 23.3], [4.267, 9.386, 22.199], [0.768, 7.947, 23.723], [6.016, 1.551, 23.3], [0.798, 2.997, 17.801], [9.514, 6.802, 23.299], [4.269, 9.62, 20.118], [2.516, 8.269, 21.906], [7.764, 9.389, 22.202], [2.516, 6.799, 23.296], [3.468, 5.601, 15.278], [0.762, 5.506, 23.665], [0.766, 4.135, 22.197], [9.539, 5.314, 19.485], [7.76, 5.508, 23.672], [2.571, 0.215, 19.458], [0.947, 1.464, 19.339], [7.767, 2.701, 23.726], [7.092, 8.807, 14.629], [6.016, 3.021, 21.911], [2.82, 3.326, 17.932], [7.767, 7.95, 23.727], [4.265, 7.947, 23.725], [7.764, 4.138, 22.2], [5.486, 5.709, 17.749], [8.161, 8.353, 18.595], [5.772, 0.48, 19.614], [9.564, 9.89, 18.093], [2.516, 3.019, 21.905], [4.264, 2.698, 23.725], [3.984, 6.71, 16.775], [7.761, 0.259, 23.675], [9.504, 0.3, 21.715], [4.514, 4.428, 19.994], [0.649, 6.17, 13.786], [0.768, 2.697, 23.724], [2.511, 0.295, 21.714], [1.63, 7.785, 18.905], [7.528, 7.414, 16.89], [3.658, 7.127, 18.99], [0.447, 5.91, 15.941], [0.716, 1.234, 13.818], [9.277, 2.456, 18.383], [10.428, 4.935, 17.637], [0.766, 9.385, 22.198], [9.514, 8.273, 21.911], [6.011, 0.298, 21.715], [0.762, 0.256, 23.667], [4.266, 4.136, 22.198], [2.512, 5.544, 21.713], [7.927, 9.633, 20.131], [7.268, 6.891, 19.574], [6.016, 6.799, 23.299], [6.01, 5.548, 21.713], [5.386, 6.246, 19.723], [0.555, 4.242, 19.988], [1.872, 9.383, 17.802], [4.266, 0.256, 23.67], [0.744, 1.357, 16.62], [6.017, 8.272, 21.911], [4.04, 1.713, 19.975], [9.503, 5.548, 21.714], [4.912, 4.829, 14.077], [9.482, 0.723, 19.634], [9.515, 3.023, 21.911], [2.516, 1.55, 23.297], [0.087, 10.032, 16.37], [4.265, 5.505, 23.669], [1.042, 9.38, 20.116], [7.847, 4.229, 20.084], [10.06, 7.256, 18.984], [3.226, 0.932, 12.574], [3.88, 3.271, 13.534], [0.921, 3.848, 15.641], [7.145, 5.674, 16.539], [7.837, 4.502, 17.639], [10.393, 7.645, 13.926], [1.261, 9.592, 12.052], [5.862, 2.558, 18.333], [6.451, 7.868, 15.582], [6.495, 9.706, 18.118], [5.308, 10.082, 16.825], [7.575, 1.552, 19.784], [1.524, 0.773, 12.294], [8.748, 5.519, 15.409], [4.875, 8.473, 16.24], [0.093, 7.996, 15.466], [7.58, 3.072, 18.751], [1.894, 6.725, 17.127], [4.218, 3.094, 18.898], [4.209, 0.438, 17.864], [0.387, 2.906, 14.243], [7.572, 0.727, 13.428]]}, "structure_after_r2SCAN": {"cell_angstrom": [10.5, 10.5, 29.0], "elements": "Si O O O O O O Si O Si O O Si O Si Si O O O O O O O Si O Si Si Si O Si O O Si O Si O O O Si Si O O O O O O Si Si O O O O O O Si Si O O O O O Si Si O O O O Si O Si O Si O Hf Hf O Hf Hf Hf O O Hf Hf O O Hf Hf O Hf O O O O O O O Hf O Hf Hf O O O Hf O O O O O O Hf O O Hf O O O Hf O O O Hf O O O Hf O Hf O O O O O O O Hf Hf O Hf Hf O O O O O O O Ge O Be O O Be O Ge O Ge O O O Ge O Ge O Ge O", "tags": "0001010101010001011001101010100111000001011010011110001100101100101111101222212122212212112121222111122122112211111112222221122111212121122121111111111111111111111111", "positions_angstrom": [[4.192, 7.309, 6.395], [10.113, 2.678, 7.071], [5.676, 0.878, 5.274], [2.884, 5.501, 12.317], [7.445, 2.252, 6.779], [4.403, 7.551, 12.44], [2.158, 2.069, 6.55], [5.654, 8.382, 11.794], [2.629, 6.923, 6.168], [1.247, 5.281, 12.448], [1.363, 6.406, 8.496], [2.461, 7.44, 10.622], [7.486, 5.762, 8.73], [6.693, 7.176, 8.617], [5.198, 10.013, 6.092], [8.418, 0.296, 9.895], [8.448, 8.192, 6.529], [7.554, 5.307, 10.272], [6.721, 4.076, 14.787], [10.499, 6.681, 6.128], [5.989, 3.708, 5.406], [3.41, 2.852, 10.812], [0.014, 8.095, 10.143], [3.377, 1.341, 7.346], [9.665, 8.228, 12.699], [1.363, 6.176, 6.868], [7.518, 10.379, 14.7], [5.959, 2.256, 6.156], [5.677, 9.818, 12.471], [1.162, 3.162, 7.232], [6.44, 9.789, 7.114], [8.255, 5.154, 12.768], [1.072, 6.89, 9.996], [9.511, 10.365, 11.001], [8.837, 1.728, 7.376], [5.156, 6.067, 6.036], [8.263, 9.516, 8.932], [6.666, 4.734, 7.776], [5.213, 7.354, 9.234], [8.218, 4.412, 14.208], [4.788, 8.552, 5.489], [5.56, 1.97, 12.151], [4.613, 6.139, 10.149], [4.737, 2.256, 7.256], [7.068, 0.598, 10.681], [1.644, 3.34, 8.787], [6.424, 5.077, 6.182], [6.496, 0.676, 12.164], [5.952, 6.398, 15.222], [0.979, 3.732, 12.759], [9.145, 3.1, 14.218], [8.926, 6.031, 8.046], [8.643, 1.626, 8.984], [3.774, 10.405, 6.762], [3.989, 2.278, 12.242], [7.125, 5.767, 11.773], [4.245, 7.67, 7.993], [7.83, 5.786, 5.681], [5.281, 8.629, 10.228], [1.404, 4.589, 6.545], [5.732, 5.146, 12.309], [10.287, 9.02, 11.474], [8.938, 6.659, 6.536], [8.978, 0.225, 6.764], [8.949, 10.535, 15.428], [2.813, 1.052, 8.843], [0.625, 5.68, 11.008], [2.258, 2.242, 9.826], [1.109, 1.628, 10.794], [3.615, 6.611, 11.375], [6.957, 7.395, 11.831], [8.029, 9.513, 7.322], [6.24, 0.572, 15.547], [9.507, 1.572, 23.151], [4.259, 9.405, 22.05], [0.761, 7.966, 23.574], [6.008, 1.57, 23.151], [0.81, 3.04, 17.705], [9.507, 6.821, 23.15], [4.264, 9.65, 19.971], [2.509, 8.288, 21.757], [7.757, 9.408, 22.053], [2.509, 6.818, 23.147], [3.474, 5.587, 15.219], [0.755, 5.525, 23.516], [0.758, 4.154, 22.048], [9.512, 5.344, 19.327], [7.753, 5.528, 23.523], [2.571, 0.239, 19.292], [0.943, 1.488, 19.22], [7.759, 2.72, 23.577], [7.137, 8.844, 14.541], [6.009, 3.04, 21.761], [2.828, 3.357, 17.8], [7.76, 7.969, 23.577], [4.258, 7.966, 23.576], [7.757, 4.158, 22.051], [5.517, 5.702, 17.612], [8.192, 8.382, 18.452], [5.771, 0.495, 19.465], [9.587, 9.924, 17.965], [2.508, 3.038, 21.756], [4.256, 2.717, 23.575], [4.023, 6.747, 16.661], [7.753, 0.278, 23.525], [9.496, 0.319, 21.566], [4.524, 4.449, 19.85], [0.655, 6.18, 13.702], [0.761, 2.716, 23.575], [2.504, 0.314, 21.565], [1.655, 7.798, 18.77], [7.529, 7.437, 16.771], [3.716, 7.161, 18.842], [0.493, 5.935, 15.842], [0.71, 1.227, 13.77], [9.281, 2.488, 18.262], [10.453, 4.968, 17.518], [0.759, 9.404, 22.049], [9.507, 8.292, 21.762], [6.004, 0.317, 21.565], [0.755, 0.275, 23.518], [4.258, 4.155, 22.048], [2.505, 5.564, 21.564], [7.93, 9.656, 19.986], [7.303, 6.918, 19.437], [6.008, 6.818, 23.15], [6.002, 5.567, 21.564], [5.425, 6.258, 19.581], [0.525, 4.269, 19.851], [1.88, 9.39, 17.648], [4.259, 0.275, 23.521], [0.767, 1.394, 16.522], [6.009, 8.291, 21.762], [4.046, 1.738, 19.82], [9.496, 5.568, 21.564], [4.902, 4.786, 14.038], [9.472, 0.755, 19.494], [9.508, 3.042, 21.762], [2.508, 1.569, 23.148], [0.133, 10.067, 16.253], [4.258, 5.524, 23.52], [1.073, 9.384, 19.967], [7.822, 4.247, 19.951], [10.083, 7.28, 18.824], [3.206, 0.89, 12.545], [3.844, 3.237, 13.523], [0.942, 3.876, 15.538], [7.161, 5.698, 16.414], [7.874, 4.552, 17.54], [10.375, 7.629, 13.855], [1.228, 9.566, 12.041], [5.866, 2.594, 18.168], [6.468, 7.901, 15.473], [6.514, 9.74, 17.966], [5.325, 10.119, 16.672], [7.561, 1.577, 19.638], [1.503, 0.745, 12.254], [8.76, 5.541, 15.314], [4.905, 8.505, 16.098], [0.111, 8.007, 15.372], [7.581, 3.098, 18.605], [1.94, 6.751, 17.014], [4.236, 3.121, 18.746], [4.207, 0.453, 17.705], [0.38, 2.899, 14.184], [7.609, 0.744, 13.323]]}, "run_times": ["melt and quench of 2 cells with the learned potential PET-MAD, 64 runs (166 atoms): 2,776 to 7,722 s each on 4 vCPUs (AMD EPYC, Intel Xeon).", "r²SCAN relaxation, 128 runs (166 atoms): 108 to 814 s each on 16 vCPUs (AMD EPYC, Intel Xeon).", "HSE06 single point, 4 runs (166 atoms): 473 to 689 s each on 16 vCPUs (AMD EPYC)."]}